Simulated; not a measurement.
{"material": "La₂Sn₅ on Ge(001)", "family": "metallic compounds on silicon and germanium", "design": {"semiconductor": "Ge", "face": "(001)", "contact": "La2Sn5"}, "name": "La₂Sn₅ on Ge(001)", "semiconductor": "Ge", "semiconductor_face": "(001)", "contact": "La2Sn5", "contact_structure": "relaxed from COD 1563209", "contact_space_group": "Cmmm", "spin": "none, so any magnetic order is left out", "terminating_element": null, "segregated_element": null, "method": "Periodic cells of alternating semiconductor and contact, each with two interfaces and its own orientation of the contact, which takes the strain. The learned potential PET-MAD chose each cell's endings and arrangement. Our DFT code then relaxed all but the semiconductor's middle in r²SCAN (with that build's own PAW datasets, at 480 eV). That build's own runs of the bulk crystals set its energies and levels against tables of the crystals' lattices, energies of formation and HSE06 band edges. Those tables and the comparison with measurements were made beforehand, with older builds of our DFT code. The potential searched the cell twice, on slabs with 6 and with 12 Å of the contact, and the first structure was kept unless the second was over 0.02 J/m² lower by that potential. A barrier joins r²SCAN's Fermi level to the bulk's HSE06 band edges through the electrostatic potential in that middle, with spin–orbit coupling in the valence edge. It and the interface energy are means of the cell's two interfaces. The interface energy is against the bulk semiconductor and the strained contact, whose strain energy is the learned potential's, at the chemical potentials given, which are in the middle of any range that is left free, and against the pure element for any added atoms. That with no reservoir has each cell at the potentials that favour it least, of those that the two crystals allow. A relaxation has settled once its forces are under 0.12 eV/Å and the next step promises under 0.03 eV, or once they are under 0.35 eV/Å and two steps have gained under 0.03 eV.", "check_against_measurements": {"summary": "This method failed its comparison with measurements on such contacts. Against published barriers of 12 compound contacts on Si and Ge, half of them sputtered nitrides and most with one reading, it was 0.30 eV off (root mean square). The difference between two contacts was 0.36 eV off, which is worse than the 0.26 eV of predicting none, and had the right sign in only 7 of 18 pairs that differ by 0.2 eV or more. Three of the nitrides, including the worst miss, had an amorphous layer at the interface, which the calculation lacks, but it fails without them too. SiGe and interface energies are unchecked. So these values are this method's, and aren't known to be a real contact's.", "properties": {}}, "known_limit": "In the comparison with measurements, six of the seven contacts on Ge whose electron barriers were calculated under 0.35 eV measure 0.49 to 0.60 eV. So a low calculated electron barrier on Ge, or a high one for holes, is probably not a real contact's.", "notes": ["with one cell, the barrier is that of the arrangement found, and another search could give a different one", "every interface is clean and at 0 K; the search lets the outer 3 to 4 Å of each crystal mix, which for a reactive metal can take up most or all of the contact, as that may be only 11 Å thick", "the search is short and can miss the lowest arrangement, and the barriers have no image lowering or band bending", "the k-mesh is shifted to leave out the zone's centre, so states at a band's very edge aren't sampled; a negative barrier means that the Fermi level lies in the band, and its size is rough", "VASP supplied the band edges' small steps from the k-mesh to the true extrema, and the spin–orbit shift"], "electron_barrier_eV": 0.38, "hole_barrier_eV": 0.28, "hse06_band_gap_eV": 0.65, "interface_energy_J_per_m2": 0.23, "interface_energy_with_no_reservoir_J_per_m2": 1.23, "values_are": "means over the cells", "cells_without_a_result": 0, "barrier_standard_error_eV": 0.14, "barrier_standard_error_is": "from the 0.14 eV by which such a contact's cells usually scatter", "chemical_potentials_against_the_elements_eV": {"Ge": 0.0, "La": -1.29, "Sn": -0.51}, "cells": [{"contact_face": "(010)", "contact_strains_percent": [-3.3, -4.8], "area_angstrom2": 80.5, "formula": "Ge74La19Sn28", "electron_barrier_eV": 0.38, "hole_barrier_eV": 0.28, "interface_energy_J_per_m2": 0.23, "k_mesh": [4, 4, 1], "largest_force_eV_per_angstrom": 0.094, "relaxation_settled": true, "thickest_mixed_layer_angstrom": 1.5, "contact_atoms": 47, "contact_atoms_over_3.6_angstrom_from_the_semiconductors": 34, "structure_from_the_learned_potential": {"lattice_angstrom": [[4.013, 8.027, 0.0], [-8.027, 4.013, 0.0], [3.196, 2.071, 37.909]], "species": ["Sn", "Sn", "Sn", "Sn", "Sn", "Sn", "Sn", "Sn", "La", "La", "La", "La", "La", "Ge", "Ge", "Ge", "Ge", "Ge", "Ge", "Ge", "Ge", "Ge", "Ge", "Ge", "Ge", "Ge", "Ge", "Ge", "Ge", "Ge", "Ge", "Ge", "Ge", "Ge", "Ge", "Ge", "Ge", "Ge", "Ge", "Ge", "Ge", "Ge", "Ge", "Ge", "Ge", "Ge", "Ge", "Ge", "Ge", "Ge", "Ge", "Ge", "Ge", "Ge", "Ge", "Ge", "Ge", "Ge", "Ge", "Ge", "Ge", "Ge", "Ge", "Ge", "Ge", "Ge", "Ge", "Ge", "Ge", "Ge", "Ge", "Ge", "Ge", "Ge", "Ge", "Ge", "Ge", "Ge", "Ge", "Ge", "Ge", "Ge", "Ge", "La", "La", "Ge", "Ge", "Ge", "Ge", "La", "La", "La", "La", "Sn", "Sn", "Sn", "Sn", "Sn", "Sn", "Sn", "Sn", "La", "La", "La", "La", "Sn", "Sn", "Sn", "Sn", "Sn", "Sn", "Sn", "Sn", "Sn", "Sn", "Sn", "Sn", "La", "La", "La", "La"], "cartesian_positions_angstrom": [[0.075, 9.383, -14.195], [-2.602, 7.833, -14.127], [-5.494, 3.996, -14.161], [-4.126, 10.517, -14.131], [-2.112, 4.718, -14.08], [0.792, 6.073, -14.062], [-0.831, 1.79, -14.035], [-5.876, 7.118, -14.008], [0.007, 3.987, -11.513], [-3.933, 3.994, -11.303], [-0.012, 7.965, -11.284], [-7.955, 4.061, -11.256], [-4.075, 8.094, -11.234], [-1.972, 10.038, -10.084], [-2.006, 6.02, -10.059], [-1.995, 1.999, -10.051], [-5.992, 6.026, -10.034], [1.995, 6.04, -10.036], [-1.992, 8.037, -8.553], [-6.004, 4.009, -8.545], [-1.998, 4.016, -8.553], [1.999, 4.025, -8.538], [2.005, 8.039, -8.533], [-4.008, 8.032, -7.122], [-4.001, 4.016, -7.112], [4.023, 8.023, -7.114], [-0.0, 8.036, -7.102], [-0.003, 4.015, -7.108], [-0.0, 10.042, -5.68], [-4.011, 6.026, -5.688], [-4.011, 10.032, -5.685], [0.001, 2.006, -5.686], [-0.0, 6.022, -5.683], [2.007, 6.02, -4.257], [-2.007, 2.007, -4.257], [-2.007, 6.02, -4.257], [-2.007, 10.033, -4.257], [-6.02, 6.02, -4.257], [2.007, 8.027, -2.838], [-2.007, 4.013, -2.838], [-2.007, 8.027, -2.838], [-6.02, 4.013, -2.838], [-6.02, 8.027, -2.838], [-4.013, 8.027, -1.419], [0.0, 0.0, -1.419], [0.0, 4.013, -1.419], [-0.0, 8.027, -1.419], [-4.013, 4.013, -1.419], [-4.013, 10.033, 0.0], [0.0, 2.007, 0.0], [-0.0, 6.02, 0.0], [0.0, 10.033, 0.0], [-4.013, 6.02, 0.0], [-2.007, 6.02, 1.419], [-2.007, 10.033, 1.419], [-6.02, 6.02, 1.419], [2.007, 6.02, 1.419], [-2.007, 2.007, 1.419], [-2.007, 8.027, 2.838], [-6.02, 4.013, 2.838], [-6.02, 8.027, 2.838], [2.007, 8.027, 2.838], [-2.007, 4.013, 2.838], [0.0, 4.013, 4.257], [-0.0, 8.027, 4.257], [-4.013, 4.013, 4.257], [-4.013, 8.027, 4.257], [0.0, 0.0, 4.257], [0.043, 6.02, 5.645], [-0.038, 10.041, 5.741], [-4.088, 6.018, 5.678], [-3.952, 10.046, 5.699], [-0.044, 1.988, 5.689], [-2.008, 6.073, 6.941], [2.052, 6.032, 7.076], [-6.099, 5.897, 7.16], [-2.03, 2.03, 7.145], [-2.011, 10.064, 7.268], [-1.84, 4.231, 8.474], [-5.986, 7.964, 8.564], [-2.056, 7.861, 8.576], [2.01, 7.998, 8.612], [-5.98, 4.055, 8.894], [-4.018, 9.95, 9.788], [-0.226, 2.132, 9.816], [-0.039, 7.676, 9.992], [-3.753, 4.379, 10.024], [0.291, 5.107, 10.101], [-4.058, 6.952, 10.072], [-1.848, 5.994, 12.208], [-3.867, 1.978, 12.288], [-5.863, 7.968, 12.526], [-7.795, 3.994, 12.891], [-0.908, 2.96, 13.164], [-2.79, 9.006, 13.19], [1.201, 7.003, 13.196], [-4.801, 4.977, 13.347], [0.139, 4.99, 15.073], [-3.801, 7.008, 15.157], [-1.878, 1.007, 15.184], [-5.794, 2.93, 15.249], [-0.819, 7.974, 16.137], [-4.854, 9.981, 16.175], [-2.817, 3.987, 16.163], [-6.856, 6.019, 16.175], [1.188, 6.997, 18.609], [-2.83, 8.983, 18.596], [-0.812, 2.962, 18.617], [-4.852, 4.998, 18.584], [-3.848, 1.95, 18.606], [-7.84, 3.976, 18.61], [-1.805, 6.006, 18.623], [-5.852, 8.003, 18.625], [-1.82, 0.971, 20.961], [-5.845, 2.976, 20.943], [0.18, 5.002, 20.977], [-3.839, 6.997, 20.952], [-0.826, 8.006, 21.295], [-4.828, 10.002, 21.265], [-2.844, 3.983, 21.126], [-6.841, 5.991, 21.271]]}, "structure_relaxed_in_r2scan": {"lattice_angstrom": [[4.013, 8.027, 0.0], [-8.027, 4.013, 0.0], [3.184, 2.068, 38.056]], "species": ["Sn", "Sn", "Sn", "Sn", "Sn", "Sn", "Sn", "Sn", "La", "La", "La", "La", "La", "Ge", "Ge", "Ge", "Ge", "Ge", "Ge", "Ge", "Ge", "Ge", "Ge", "Ge", "Ge", "Ge", "Ge", "Ge", "Ge", "Ge", "Ge", "Ge", "Ge", "Ge", "Ge", "Ge", "Ge", "Ge", "Ge", "Ge", "Ge", "Ge", "Ge", "Ge", "Ge", "Ge", "Ge", "Ge", "Ge", "Ge", "Ge", "Ge", "Ge", "Ge", "Ge", "Ge", "Ge", "Ge", "Ge", "Ge", "Ge", "Ge", "Ge", "Ge", "Ge", "Ge", "Ge", "Ge", "Ge", "Ge", "Ge", "Ge", "Ge", "Ge", "Ge", "Ge", "Ge", "Ge", "Ge", "Ge", "Ge", "Ge", "Ge", "La", "La", "Ge", "Ge", "Ge", "Ge", "La", "La", "La", "La", "Sn", "Sn", "Sn", "Sn", "Sn", "Sn", "Sn", "Sn", "La", "La", "La", "La", "Sn", "Sn", "Sn", "Sn", "Sn", "Sn", "Sn", "Sn", "Sn", "Sn", "Sn", "Sn", "La", "La", "La", "La"], "cartesian_positions_angstrom": [[0.026, 9.22, -14.252], [-2.764, 7.952, -14.219], [-5.303, 3.976, -14.119], [-4.088, 10.717, -14.186], [-2.096, 4.847, -14.024], [0.879, 6.084, -14.054], [-0.978, 1.878, -14.009], [-5.972, 7.096, -14.043], [0.0, 4.0, -11.485], [-3.937, 3.975, -11.228], [-0.023, 7.959, -11.269], [-7.983, 4.065, -11.267], [-4.081, 8.049, -11.29], [-2.006, 10.02, -10.041], [-2.012, 6.019, -10.007], [-1.978, 1.991, -10.001], [-6.002, 6.021, -10.007], [1.994, 6.019, -10.009], [-2.007, 8.026, -8.525], [-6.019, 4.003, -8.527], [-1.993, 4.008, -8.522], [2.005, 4.012, -8.526], [2.007, 8.018, -8.514], [-4.015, 8.025, -7.095], [-4.008, 4.01, -7.098], [4.017, 8.016, -7.09], [-0.004, 8.031, -7.09], [0.005, 4.012, -7.093], [0.0, 10.035, -5.678], [-4.013, 6.017, -5.683], [-4.012, 10.027, -5.677], [0.001, 2.002, -5.682], [-0.0, 6.021, -5.681], [2.007, 6.02, -4.257], [-2.007, 2.007, -4.257], [-2.007, 6.02, -4.257], [-2.007, 10.033, -4.257], [-6.02, 6.02, -4.257], [2.007, 8.027, -2.838], [-2.007, 4.013, -2.838], [-2.007, 8.027, -2.838], [-6.02, 4.013, -2.838], [-6.02, 8.027, -2.838], [-4.013, 8.027, -1.419], [0.0, 0.0, -1.419], [0.0, 4.013, -1.419], [0.0, 8.027, -1.419], [-4.013, 4.013, -1.419], [-4.013, 10.033, 0.0], [0.0, 2.007, 0.0], [0.0, 6.02, 0.0], [0.0, 10.033, 0.0], [-4.013, 6.02, 0.0], [-2.007, 6.02, 1.419], [-2.007, 10.033, 1.419], [-6.02, 6.02, 1.419], [2.007, 6.02, 1.419], [-2.007, 2.007, 1.419], [-2.007, 8.027, 2.838], [-6.02, 4.013, 2.838], [-6.02, 8.027, 2.838], [2.007, 8.027, 2.838], [-2.007, 4.013, 2.838], [0.0, 4.013, 4.257], [0.0, 8.027, 4.257], [-4.013, 4.013, 4.257], [-4.013, 8.027, 4.257], [0.0, 0.0, 4.257], [0.044, 6.001, 5.622], [-0.022, 10.03, 5.686], [-4.052, 6.019, 5.666], [-4.003, 10.012, 5.734], [0.045, 2.0, 5.652], [-1.969, 5.965, 6.934], [1.967, 5.818, 7.144], [-6.022, 5.984, 7.164], [-1.989, 2.012, 6.989], [-1.97, 10.039, 7.215], [-1.792, 4.098, 8.42], [-6.245, 7.836, 8.837], [-1.954, 7.779, 8.537], [1.988, 7.951, 8.349], [-5.989, 4.114, 8.792], [-3.894, 9.962, 9.676], [-0.57, 1.969, 9.907], [0.042, 8.512, 9.823], [-3.751, 4.328, 9.933], [1.608, 7.065, 11.134], [-3.979, 6.955, 9.933], [-1.868, 6.126, 12.063], [-3.862, 2.093, 12.384], [-5.939, 8.149, 12.344], [-7.989, 4.093, 12.847], [-0.934, 3.159, 13.239], [-2.87, 9.118, 13.095], [0.96, 7.116, 13.693], [-4.901, 5.104, 13.232], [0.12, 4.966, 15.331], [-3.84, 7.1, 14.986], [-1.862, 1.155, 15.355], [-5.853, 3.021, 15.14], [-0.923, 8.079, 16.253], [-4.855, 10.046, 16.194], [-2.912, 4.109, 16.237], [-6.822, 6.049, 16.219], [1.159, 7.066, 18.676], [-2.894, 9.031, 18.785], [-0.862, 2.994, 18.661], [-4.876, 5.085, 18.753], [-3.919, 2.025, 18.728], [-7.863, 4.007, 18.71], [-1.893, 6.087, 18.719], [-5.83, 8.049, 18.702], [-1.864, 1.026, 21.109], [-5.884, 2.991, 21.185], [0.151, 5.02, 20.925], [-3.872, 7.045, 21.465], [-0.845, 8.007, 21.39], [-4.895, 10.051, 21.379], [-2.866, 4.043, 21.206], [-6.874, 6.027, 21.314]]}}], "notes_on_the_results": {"notes": ["the search could add or remove atoms at the chemical potentials given, as if from a reservoir, and the interface energy includes what that gained; had the two crystals been their only source, with pure elements left over, the same cells would give 1.23 J/m², or less if those elements reacted in turn"]}, "run_times": ["structure search with the learned potential PET-MAD (129 atoms): 646 s on 16 vCPUs (AMD EPYC).", "structure search with the learned potential PET-MAD (121 atoms): 870 s on 16 vCPUs (AMD EPYC).", "r²SCAN relaxation of a contact's cell in our DFT code (121 atoms): 490 s on 16 vCPUs (Intel Xeon).", "r²SCAN single point of a contact's cell in our DFT code (121 atoms): 212 s on 32 vCPUs (Intel Xeon).", "r²SCAN single point of the bulk semiconductor in our DFT code (2 atoms): 5 s on 16 vCPUs (Intel Xeon).", "r²SCAN single points of the bulk references in our DFT code (2 atoms): 3 s on 16 vCPUs (AMD EPYC).", "r²SCAN single points of the bulk references in our DFT code, 3 runs (1 to 14 atoms): 4 to 25 s each on 8 vCPUs (AMD EPYC)."]}